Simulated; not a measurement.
{"formula": "LaPtIn2", "space_group": "Cmcm", "property": "Bader charges", "method": {"name": "r²SCAN, with Bader's analysis of the density", "program": "our DFT code", "known_error": "In our tests on over 100 crystals, our DFT code's and VASP's mean charges of an element differed by 0.01 e in the median, and by about 0.3 e at most, in perchlorates, where our DFT code's match a calculation with all the electrons."}, "notes": ["A Bader charge is not an oxidation state: in a salt it's usually smaller, and in an alloy it also counts how the atoms share the space.", "Our own script averages the atoms' charges, and gives any maximum of the density on a bond between two like atoms of a non-metal or metalloid to those atoms.", "Electrons between the atoms, as in an electride, count as an atom's unless the density has a maximum there.", "The values leave out spin–orbit coupling."], "structure": {"cell": {"a": 4.588, "b": 10.911, "c": 7.603}, "sites": [["La", "4c", 0, 0.0736, 0.25], ["Pt", "4c", 0, 0.7889, 0.25], ["In", "8f", 0, 0.3583, 0.052]], "relaxed_in": "r²SCAN", "starting_structure": "a calculated one from the Alexandria database"}, "values": {"mean_charges_e": {"La": 1.48, "Pt": -1.57, "In": 0.05}, "mean_basin_volumes_Å3": {"La": 23.1, "Pt": 26.6, "In": 22.7}}, "ground_state": {"method": "r²SCAN", "program": "our DFT code", "energy_above_hull_meV_per_atom": 4, "magnetic_order": "none"}, "run_times": {"this_property": ["Our DFT code, r²SCAN single point with Bader charges (8 atoms, 540 k-points): 31 s on 4 vCPUs (AMD EPYC)."]}}